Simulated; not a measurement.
{"formula": "C7H4NO4Rh", "space_group": "P2_1/c", "property": "relaxed structure and formation energy", "method": {"name": "r²SCAN+rVV10", "program": "dft", "known_error": "On molecular and organic crystals with hydrogen in our tests, none with a Hubbard U, it put 14 formation energies 0.1 eV per atom below their measured enthalpies, and made volumes 5% too small, on average. Its competing phases and elements may have used any of our builds. Put on one zero, their energies agreed within 0.13 meV per atom in nine of ten, but about one magnetic run in fifty ended in another state."}, "notes": ["The hull is built from a list of measured and predicted phases of these elements, in the same method. Most of those were relaxed by a learned potential and then loosely by DFT, which in a few left the potential's cell as it was.", "In our tests the cohesive energies of 22 transition metals missed by 0.4 eV per atom on average, and a compound carries its elements' errors in proportion.", "The formation energy leaves out zero-point energy, which matters with so much hydrogen.", "The cohesive energy is relative to free atoms, and not to free molecules.", "An organic compound can lie far above the hull and still keep, since its bonds change only over high barriers.", "The groups are judged by their atoms' distances, and leave out bonds to metals.", "A label such as H1 counts that element's sites, in the structure's order.", "The formation energy is relative to N₂ molecules, H₂ molecules, fcc Rh, graphite and O₂ molecules.", "Our list of phases has no other structure of this formula, so none was compared."], "caution": "Some of these results are doubtful; see the notes after them.", "structure": {"cell": {"a": 3.489, "b": 10.756, "c": 20.53, "beta": 94.38}, "sites": [["N", "4e", 0.2391, 0.0544, 0.266], ["H", "4e", 0.2906, 0.7226, 0.086], ["H", "4e", 0.2985, 0.6115, 0.8148], ["H", "4e", 0.3866, 0.4921, 0.0836], ["H", "4e", 0.4948, 0.1587, 0.8129], ["Rh", "4e", 0.0223, 0.6106, 0.3632], ["C", "4e", 0.1052, 0.7279, 0.4275], ["C", "4e", 0.178, 0.0116, 0.9213], ["C", "4e", 0.2827, 0.1805, 0.2618], ["C", "4e", 0.3522, 0.5128, 0.8197], ["C", "4e", 0.4543, 0.2418, 0.3168], ["C", "4e", 0.4268, 0.6751, 0.1281], ["C", "4e", 0.4787, 0.5462, 0.1263], ["O", "4e", 0.0713, 0.5062, 0.7137], ["O", "4e", 0.1646, 0.2337, 0.2076], ["O", "4e", 0.1548, 0.6946, 0.9657], ["O", "4e", 0.2678, 0.0908, 0.9568]], "relaxed_in": "r²SCAN+rVV10", "before_relaxation": {"source": "a measured one from the Crystallography Open Database", "space_group": "P2_1/c", "cell": {"a": 3.578, "b": 10.932, "c": 20.866, "beta": 94.79}, "sites": [["N", "4e", 0.2489, 0.0472, 0.2623], ["H", "4e", 0.3393, 0.7148, 0.0965], ["H", "4e", 0.3527, 0.6019, 0.8175], ["H", "4e", 0.3846, 0.5021, 0.0938], ["H", "4e", 0.4493, 0.1811, 0.812], ["Rh", "4e", 0.0247, 0.6073, 0.3632], ["C", "4e", 0.1294, 0.7238, 0.4258], ["C", "4e", 0.1783, 0.0134, 0.9215], ["C", "4e", 0.2757, 0.171, 0.2604], ["C", "4e", 0.3736, 0.5172, 0.8166], ["C", "4e", 0.4307, 0.2341, 0.3134], ["C", "4e", 0.4433, 0.6724, 0.1323], ["C", "4e", 0.4712, 0.5447, 0.1306], ["O", "4e", 0.0978, 0.5111, 0.7101], ["O", "4e", 0.1511, 0.2284, 0.2067], ["O", "4e", 0.1928, 0.7015, 0.9636], ["O", "4e", 0.2633, 0.0898, 0.9563]]}}, "values": {"formation_energy_eV_per_atom": -0.333, "energy_above_hull_meV_per_atom": 318, "cohesive_energy_eV_per_atom": 5.35, "band_gap_eV": 1.85, "gap_is_direct": true, "least_direct_gap_eV": 1.85, "density_g_per_cm3": 2.33, "volume_Å3_per_atom": 11.3, "magnetic_order": "none", "covalent_groups_of_non_metals_per_formula_unit": {"C5H4NO2": 1, "CO": 2}, "dimensions_of_bonding": 0, "is_polar": false, "nearest_neighbours_Å": {"H–C": 1.08, "C–O": 1.15, "N–O": 1.35, "Rh–C": 1.83}, "neighbours": {"N": "1 O at 1.35 Å and 2 C at 1.35 and 1.37 Å", "H1, H2, H3 and H4": "1 C at 1.08 Å", "Rh": "2 C at 1.83 Å (90° apart) and 2 O at 2.03 and 2.04 Å [RhC₂O₂ square, angles 80 to 95°]", "C1 and C2": "1 O at 1.15 Å and 1 Rh at 1.83 Å (O–C–Rh 177 to 178°)", "C3": "1 O at 1.29 Å, 1 N at 1.37 Å and 1 C at 1.40 Å", "C4": "1 H at 1.08 Å, 1 N at 1.35 Å and 1 C at 1.37 Å (N–C–C 119°)", "C5, C6 and C7": "1 H at 1.08 Å and 2 C at 1.37 to 1.40 Å (C–C–C 119 to 120°)", "O1": "1 N at 1.35 Å and 1 Rh at 2.03 Å (N–O–Rh 111°)", "O2": "1 C at 1.29 Å and 1 Rh at 2.04 Å (C–O–Rh 113°)", "O3 and O4": "1 C at 1.15 Å"}, "shortest_distances_of_other_pairs_Å": {"Rh–Rh": 3.49}, "lowest_mixture_of_other_formulas": [{"formula": "NH4HCO3", "space_group": "Pccn", "share_of_atoms": 0.441, "formation_energy_eV_per_atom": -0.965, "structure_is_from": "the Materials Project"}, {"formula": "C", "share_of_atoms": 0.309}, {"formula": "CO2", "space_group": "Pa-3", "share_of_atoms": 0.132, "formation_energy_eV_per_atom": -1.384, "structure_is_from": "the Materials Project"}, {"formula": "C3H3O3N3", "space_group": "C2/c", "share_of_atoms": 0.059, "formation_energy_eV_per_atom": -0.711, "structure_is_from": "the Materials Project"}, {"formula": "Rh", "share_of_atoms": 0.059}], "energy_above_that_mixture_meV_per_atom": 318}, "measured": ["Measured at an unlisted temperature: a = 3.578 Å, b = 10.932 Å, c = 20.866 Å and β = 94.79° (Elmakki et al., Zeitschrift für Kristallographie - New Crystal Structures, 2016; COD 8106982). The relaxed volume is 5.5% smaller. In the measured cell, the relaxed fractional coordinates put every atom but H within 0.17 Å of its measured place, and every H within 0.30 Å. A measured place of H is often rough, above all where it was found with X-rays, which hardly see H and put it too near the atom that it is bonded to."], "notes_on_the_results": {"notes": ["DFT reaches this structure both by itself and after a learned potential has taken the relaxation's first steps. No distortion of lower symmetry was looked for, except any that an order of spins or orbitals brings, so the crystal may be unstable against one.", "Its volume ends 6% smaller than in the measured structure from which it began. The calculation leaves out thermal and zero-point expansion.", "The strongest bonds, judged by their lengths, form separate RhC₇O₄NH₄ groups, and the shortest contact between those is H–O at 2.33 Å. Between atoms other than H it is O–O at 3.02 Å.", "No moments survive from a start with parallel spins.", "The band gap is direct, at the zone-boundary point k = (0.5, 0, 0). Here k is in the reciprocal axes of the conventional cell.", "In our tests on crystals of molecules, so narrow a gap in r²SCAN+rVV10 was typically 25 to 40% narrower than HSE06's."]}, "run_times": {"relaxation_and_ground_state": ["The learned potential PET-MAD, first guess at the structure, which DFT may not use (68 atoms): 26 s on 4 vCPUs (AMD EPYC).", "r²SCAN+rVV10 single point, 2 runs (68 atoms, spin-polarised): 22 s (12 k-points) and 24 s (16 k-points) on 16 vCPUs (Intel Xeon).", "r²SCAN+rVV10 relaxation, 5 runs (68 atoms): from 16 s (16 k-points, 2 steps) to 56 s (12 k-points, 13 steps) on 16 vCPUs (Intel Xeon), summing to 2.5 min.", "r²SCAN+rVV10 single point with band energies, 2 runs (68 atoms, 16 k-points): 8 s (bands at 5 k-points) and 42 s (bands at 45 k-points) on 16 vCPUs.", "Together these used 67 vCPU-minutes."]}}